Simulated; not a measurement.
{"property": "binding of a point defect to a dislocation", "host": "ZnS", "host_structure": "zinc-blende", "dislocation": "perfect screw dislocation", "burgers_vector": "1/2⟨110⟩, 3.81 Å long", "line": "⟨110⟩", "form": "shuffle set, in the middle of a six-membered ring (rings as seen along the line)", "defect": "interstitial H", "series": ["Interstitials at the perfect screw dislocation (shuffle set) in ZnS, by defect", "Interstitial H at the dislocations of ZnS, by dislocation"], "definition": "The defect's energy in the perfect crystal less that at its best place found at the core, each over the same cell without it, so that a positive value means attraction. The defect is defined by the atoms added and removed, and may take any shape. The main value has the Fermi level at the middle of each method's own gap, and on each side the charge that HSE06 makes stable there, among those found. The cores' own bands keep their filling.", "cell": "A periodic cell of 576 atoms, 15.2 Å long along the line, has two straight dislocations of opposite sign. Each lies 19 Å from the nearest other, and the cell was strained to cancel its mean stress, except along the line. They were begun undissociated, and the cell is too small for widely split partials. One dislocation takes the defect.", "method": "Plane-wave PAW DFT in our DFT code, at 0 K, with no vibrations or spin–orbit coupling. Every run has a cutoff of 330 eV (the middle of its fade, and below the program's default for many elements) and Gaussian smearing of 0.01 eV. r²SCAN relaxed the structures, at its own lattice. The values in HSE06 and a dielectric-dependent r²SCAN hybrid (18.4% exact exchange, which is 1/ε∞ in r²SCAN) are single points on those. Each supercell's energy follows our DFT code's search for lower electronic states, magnetic ones included. The reference is a perfect supercell of 576 atoms with the same length along the line. Forces are under 0.02 eV/Å, at the k-point (¼, ¼, ¼). Charged cells have Kumagai and Oba's correction, with r²SCAN's static permittivity (a mean of 8.5), and the two cells are aligned by the potential at the atoms farthest from the cores. A charge counts only where our own test finds its carriers bound to the defect, and not spread through the cell or along a core. A carrier that only a hybrid's own relaxation would trap is missed.", "search": "At the core the learned potential PET-MAD made 93 relaxations, from unlike hollows and other places and from random leaps. At each charge of the main search another learned potential relaxed 73 starts. DFT relaxed 20 structures: the lowest of those, and at other charges its own lowest. The perfect crystal was searched likewise, with 13 in DFT.", "known_errors": "This kind of calculation missed its small check against measurements. In Si, r²SCAN binds neutral O 44% and neutral B 90% more strongly than measured, and neutral Au 53% more weakly, though measurements average over sites. A weaker check of sites, mostly against images of nitride alloys, passed with 9 of 10: in eight cases in GaN, AlN and diamond (four from one experiment) r²SCAN puts the solute on the observed side of the core, as its size alone would, and in GaN it picks the dislocation that gathers more Al, but not the one that gathers more Mg. Binding energies in other hosts, and the charge levels, are unchecked. In 15 repeats, a cell with 1.8 times the atoms changed r²SCAN's binding by 0.025 eV (3%) on average, and by up to 0.08 eV (20%) for a charged dopant in GaAs. In 5, a longer line changed it by 0.016 eV (1%) on average. In 29 random cases, two searches from different seeds, one twice as wide and neither with exchanges of atoms, gave main values within 0.05 eV in 25. For a vacancy and an interstitial in SiC they differed by 0.6 and 0.7 eV (19 and 66%). In 6 cases the energy at some charge differed by over 0.1 eV, so the other charges and the levels are less sure. On 67 bindings in 14 semiconductors, r²SCAN in VASP differed by 0.024 eV (2%) on average, and at most by 0.18 eV (43%), for Cu in InP. That leaves out five in which VASP ended in another spin state, and those in which it gave no value. In 58 tests of r²SCAN, PBEsol and RPBE on small cells, these settings gave forces within 0.5% of those at 600 eV with the default cores.", "doubts": ["Some of these results are doubtful; see the notes after them."], "charge": {"at_the_core": 1, "in_the_perfect_crystal": 1}, "binding_energy_eV": {"r²SCAN": 1.0, "HSE06": 0.87, "dielectric-dependent r²SCAN hybrid": 1.0}, "agreement": "All find attraction. They span 0.13 eV, or 14% of their mean size.", "by_charge": {"+3": {"r²SCAN at the core": "leaves holes in a band", "r²SCAN in the perfect crystal": "not calculated"}, "+1": {"r²SCAN at the core": "1 S at 1.34 Å, 0.0 μB", "r²SCAN in the perfect crystal": "1 S at 1.34 Å, 0.0 μB", "binding_eV": {"r²SCAN": 1.0, "HSE06": 0.87}}, "0": {"r²SCAN at the core": "2 Zn at 1.63–1.64 Å, 1.0 μB", "r²SCAN in the perfect crystal": "4 Zn + 6 S at 2.28–2.74 Å, 1.0 μB", "binding_eV": {"r²SCAN": 1.09}}, "−1": {"r²SCAN at the core": "2 Zn at 1.60–1.64 Å, 0.0 μB", "r²SCAN in the perfect crystal": "2 Zn at 1.78–1.79 Å, 0.0 μB", "binding_eV": {"r²SCAN": 1.36, "HSE06": 1.13}}, "−3": {"r²SCAN at the core": "leaves electrons in a band", "r²SCAN in the perfect crystal": "not calculated"}}, "charge_levels": {"about": "Transitions between the charges that count, in eV above the perfect crystal's valence edge, so with no shallow, hydrogen-like ones. HSE06 has only the charges that r²SCAN makes stable, or nearly so, in or near its gap, at the core or in the crystal. The core's are given only within the window in which the clean core stays neutral, as judged by the clean array's bands and by opening a bond to trap two carriers. Here it's narrowed by a deeper trap, which separate runs found by relaxing a guest's charged form without the guest.", "r²SCAN": {"crystal's_gap": 2.71, "in_the_perfect_crystal": {"+1/−1": 1.71}, "window": [0.12, 2.52], "at_the_core": {"+1/−1": 1.53}, "binding_eV_with_the_Fermi_level_at_the_window's_ends": [1.0, 1.36]}, "HSE06": {"crystal's_gap": 3.38, "in_the_perfect_crystal": {"+1/−1": 2.21}, "window": [0.43, 3.19], "at_the_core": {"+1/−1": 2.08}, "binding_eV_with_the_Fermi_level_at_the_window's_ends": [0.87, 1.13]}}, "by_place": {"about": "r²SCAN's binding at each unlike place that it relaxed, with the charge +1 there and in the perfect crystal.", "columns": ["x from the core's middle (Å)", "y", "the clean site's volume (% over the crystal's)", "nearest atoms", "binding (eV)"], "rows": [[2.1, -1.7, -0.6, "1 S at 1.34 Å", 1.0], [-0.6, -1.6, 0.6, "1 S at 1.36 Å", 0.85], [-1.1, 1.8, 0.2, "1 S at 1.35 Å", 0.65], [-1.9, 3.0, -0.4, "1 S at 1.35 Å", 0.46], [0.5, 2.0, 0.7, "2 Zn at 1.65–1.72 Å", -0.31]]}, "structures_in_r²SCAN": {"about": "Of the main states. Atoms are given in Å from the guest, with z along the line, and at the core y normal to {111}. The crystal's nearest neighbours are 2.33 Å apart. An interstitial's clean site is the six nearest atoms of the clean cell. A Löwdin charge depends on its basis, and suits only a comparison of the two places.", "clean_core": {"period_ang": 3.81, "in_7.62_ang_of_line": {"rings_of_3_4_5_or_7_atoms": {}, "atoms_without_their_four_usual_neighbours": {}}, "shortest_and_longest_bonds_ang": {"Zn–S": [2.28, 2.53]}, "least_and_greatest_bond_angle_deg": [91, 132]}, "at_the_core": {"ang_from_the_core's_middle": 2.7, "clean_site's_Voronoi_volume_percent_over_the_crystal's": -0.6, "electron's_potential_energy_at_the_clean_site_over_the_far_atoms'_eV": 0.02, "nearest_atoms": "1 S at 1.34 Å", "host_atoms_that_moved_over_0.3_bonds": 5, "Lowdin_charge_e": 0.14, "moment_added_to_the_cell_muB": 0.0, "charge_correction_eV": 0.07, "atoms": ["H 0.00 0.00 0.00", "S 0.64 -0.23 -1.16", "S -2.53 -0.03 0.20", "Zn -1.43 0.77 2.05", "Zn 0.51 -2.60 -1.27", "Zn 2.77 0.76 -0.76", "Zn -0.79 0.74 -2.78", "S 0.50 -0.09 3.00", "Zn 0.49 -2.39 2.61", "S 1.59 -3.19 0.70", "S -0.85 2.96 -1.92", "Zn -2.78 -2.33 0.30", "S -0.95 3.07 1.99", "S 2.46 3.03 -0.28", "S 3.75 -0.06 1.14", "S -1.71 -3.18 -1.59", "Zn 2.65 0.75 3.07"]}, "in_the_perfect_crystal": {"nearest_atoms": "1 S at 1.34 Å", "host_atoms_that_moved_over_0.3_bonds": 1, "Lowdin_charge_e": 0.08, "moment_added_to_the_cell_muB": 0.0, "charge_correction_eV": 0.09, "atoms": ["H 0.00 0.00 0.00", "S -0.01 1.34 -0.01", "Zn -0.01 -2.12 -0.01", "Zn 2.35 1.85 -0.01", "Zn -1.19 1.85 2.03", "Zn -1.19 1.85 -2.05", "S 1.12 -2.18 1.94", "S 1.12 -2.18 -1.95", "S -2.26 -2.18 -0.01", "S 3.30 0.97 1.91", "S 0.00 0.97 3.81", "S 3.30 0.97 -1.92", "S -3.32 0.97 1.90", "S 0.00 0.97 -3.82", "S -3.32 0.97 -1.91", "Zn 3.33 -1.36 1.89", "Zn -0.04 -1.36 3.83", "Zn 3.33 -1.36 -1.90", "Zn -0.04 -1.36 -3.85", "Zn -3.32 -1.36 1.94", "Zn -3.32 -1.36 -1.95"]}}, "notes_on_the_results": {"doubts": ["Atoms over two bonds from the defect moved by up to 0.8 Å, so the core has shifted or been rebuilt, and the value holds for one defect in each 15 Å of line."]}, "run_times": ["r²SCAN relaxation of the host alone in the dipole's cell, with a search for lower electronic states, in our DFT code (576 atoms): 40 s on one H100.", "a search of a defect's sites and shapes, with the learned potential PET-MAD, 2 runs (576 atoms): 396 to 767 s each on 16 vCPUs (AMD EPYC 9755).", "r²SCAN relaxation of the defect in the dipole's cell, with a search for lower electronic states, in our DFT code, 20 runs (577 atoms): 41 to 99 s each on one H100.", "relaxations with a learned potential, and not DFT, 10 runs (577 atoms): 13 to 35 s each on one shared H100.", "r²SCAN relaxation of the host after the guest has left, in the dipole's cell, with a search for lower electronic states, in our DFT code, 5 runs (576 atoms): 40 to 49 s each on one H100.", "HSE06 single point of the defect in the dipole's cell, with a search for lower electronic states, in our DFT code, 2 runs (577 atoms): 92 to 94 s each on one H100.", "HSE06 single point of the host alone in the dipole's cell, with a search for lower electronic states, in our DFT code (576 atoms): 89 s on one H100.", "r²SCAN relaxation of carriers that the clean core traps, in the dipole's cell, with a search for lower electronic states, in our DFT code, 2 runs (576 atoms): 45 to 57 s each on one H100.", "dielectric-dependent r²SCAN hybrid single point of the defect in the dipole's cell, with a search for lower electronic states, in our DFT code (577 atoms): 135 s on one H100.", "dielectric-dependent r²SCAN hybrid single point of the host alone in the dipole's cell, with a search for lower electronic states, in our DFT code (576 atoms): 123 s on one H100.", "r²SCAN relaxation of the host alone in the perfect supercell, with a search for lower electronic states, in our DFT code (576 atoms): 36 s on one H100.", "r²SCAN relaxation of the defect in the perfect supercell, with a search for lower electronic states, in our DFT code, 13 runs (577 atoms): 40 to 143 s each on one H100.", "HSE06 single point of the defect in the perfect supercell, with a search for lower electronic states, in our DFT code, 2 runs (577 atoms): 89 to 95 s each on one H100.", "HSE06 single point of the host alone in the perfect supercell, with a search for lower electronic states, in our DFT code (576 atoms): 92 s on one H100.", "dielectric-dependent r²SCAN hybrid single point of the defect in the perfect supercell, with a search for lower electronic states, in our DFT code (577 atoms): 138 s on one H100.", "dielectric-dependent r²SCAN hybrid single point of the host alone in the perfect supercell, with a search for lower electronic states, in our DFT code (576 atoms): 130 s on one H100."]}